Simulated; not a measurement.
{"series": "on Si(100)-(2×1), with one OH and one H on each dimer, and every OH on the same side of the row: HfL₄ binds at O–H and loses L as HL", "what_changes": "the ligand L", "about": "These values are gathered from the members' own records, and the series may have further members that aren't given here. A pair of members is compared in the methods that have both. The methods disagree on it if two put it in opposite orders, each by more than any stated margin, and it's otherwise too close to tell if one is within that margin. Signs are counted likewise. A percentage is null where the mean size is within the margin. Agreement between methods doesn't show that they're right.", "quantities": [{"quantity": "the adsorption energy, in eV", "methods_and_checks": [{"for": ["Cl"], "about": "Plane-wave PAW DFT on slabs in the DFT code, with no zero-point terms. A learned potential proposed the structures, r²SCAN+rVV10 converged them, and any other method is a single point on those. This sort of step missed our check against measurements. Against 4 measured apparent activation energies, of silanes with silica's OH and of water with Al–CH₃, with zero-point terms added, r²SCAN+rVV10 was off by 0.27 eV on average (31% of their mean size), and too low in 2. On the same structures the error was 0.26 eV (30%) in HSE06-D3(BJ), 0.28 eV (33%) in rev-vdW-DF2, 0.48 eV (56%) in RPBE. Of 5 differences over 0.3 eV between those cases, r²SCAN+rVV10 had the right sign in 3, and was off by 0.45 eV (55%) on average. One reference was measured in supercritical CO₂, and one is our slope through two measured rates. No barrier of a metal precursor, or on a nitride, was checked. As a rough test of energies, one molecule's ligand exchanges in r²SCAN+rVV10 released this share of a whole cycle's measured heat, which includes the film's condensation: 72% for Al₂O₃. RPBE has no dispersion term, so can put a state that dispersion binds, as it does a large adsorbed molecule, far too high. The methods' agreement is therefore also counted without it."}, {"for": ["NEtMe"], "about": "Plane-wave PAW DFT on slabs in the DFT code, with no zero-point terms. A learned potential proposed the structures, r²SCAN+rVV10 converged them, and any other method is a single point on those. This sort of step missed our check against measurements. Against 4 measured apparent activation energies, of silanes with silica's OH and of water with Al–CH₃, with zero-point terms added, r²SCAN+rVV10 was off by 0.27 eV on average (31% of their mean size), and too low in 2. On the same structures the error was 0.26 eV (30%) in HSE06-D3(BJ), 0.28 eV (33%) in rev-vdW-DF2, 0.48 eV (56%) in RPBE. Of 5 differences over 0.3 eV between those cases, r²SCAN+rVV10 had the right sign in 3, and was off by 0.45 eV (55%) on average. One reference was measured in supercritical CO₂, and one is our slope through two measured rates. No barrier of a metal precursor, or on a nitride, was checked. As a rough test of energies, one molecule's ligand exchanges in r²SCAN+rVV10 released this share of a whole cycle's measured heat, which includes the film's condensation: 72% for Al₂O₃. RPBE has no dispersion term, so can put a state that dispersion binds, as it does a large adsorbed molecule, far too high. The methods' agreement is therefore also counted without it. A value “on a cluster” is a hybrid's on the slab, corrected to the named method on a cluster that is cut from it, and so isn't independent of that hybrid's."}], "members": [{"member": "Cl", "r²SCAN+rVV10": -1.23, "HSE06-D3(BJ)": -1.36, "rev-vdW-DF2": -1.03, "RPBE": 0.28, "ωB97M-V": -1.45}, {"member": "NEtMe", "note": "Its own record lists a doubt.", "r²SCAN+rVV10": -1.32, "HSE06-D3(BJ)": -1.35, "rev-vdW-DF2": -1.19, "RPBE": 0.87, "ωB97M-V on a cluster": -1.45}], "agreement": {"margin": 0.03, "all methods but RPBE and ωB97M-V on a cluster": {"on_each_member's_sign": {"agree": 2, "disagree": 0}, "on_each_pair's_order": {"agree": 0, "disagree": 0, "too_close_to_tell": 1}}, "all methods": {"on_each_member's_sign": {"agree": 0, "disagree": 2}, "on_each_pair's_order": {"agree": 0, "disagree": 1}}, "HSE06-D3(BJ) against r²SCAN+rVV10": {"on_each_member's_sign": {"agree": 2, "disagree": 0}, "on_each_pair's_order": {"agree": 0, "disagree": 0, "too_close_to_tell": 1}, "mean_difference": -0.08, "mean_absolute_difference_as_percent_of_the_mean_size": 6.3, "mean_absolute_difference_in_changes_between_members_as_percent_of_their_mean_size": 111.1}, "rev-vdW-DF2 against r²SCAN+rVV10": {"on_each_member's_sign": {"agree": 2, "disagree": 0}, "on_each_pair's_order": {"agree": 1, "disagree": 0}, "mean_difference": 0.165, "mean_absolute_difference_as_percent_of_the_mean_size": 12.9, "mean_absolute_difference_in_changes_between_members_as_percent_of_their_mean_size": 77.8}, "RPBE against r²SCAN+rVV10": {"on_each_member's_sign": {"agree": 0, "disagree": 2}, "on_each_pair's_order": {"agree": 0, "disagree": 1}, "mean_difference": 1.85, "mean_absolute_difference_as_percent_of_the_mean_size": 145.1, "mean_absolute_difference_in_changes_between_members_as_percent_of_their_mean_size": 755.6}}}, {"quantity": "the reaction energy, in eV", "methods_and_checks": [{"for": ["Cl"], "about": "Plane-wave PAW DFT on slabs in the DFT code, with no zero-point terms. A learned potential proposed the structures, r²SCAN+rVV10 converged them, and any other method is a single point on those. This sort of step missed our check against measurements. Against 4 measured apparent activation energies, of silanes with silica's OH and of water with Al–CH₃, with zero-point terms added, r²SCAN+rVV10 was off by 0.27 eV on average (31% of their mean size), and too low in 2. On the same structures the error was 0.26 eV (30%) in HSE06-D3(BJ), 0.28 eV (33%) in rev-vdW-DF2, 0.48 eV (56%) in RPBE. Of 5 differences over 0.3 eV between those cases, r²SCAN+rVV10 had the right sign in 3, and was off by 0.45 eV (55%) on average. One reference was measured in supercritical CO₂, and one is our slope through two measured rates. No barrier of a metal precursor, or on a nitride, was checked. As a rough test of energies, one molecule's ligand exchanges in r²SCAN+rVV10 released this share of a whole cycle's measured heat, which includes the film's condensation: 72% for Al₂O₃. RPBE has no dispersion term, so can put a state that dispersion binds, as it does a large adsorbed molecule, far too high. The methods' agreement is therefore also counted without it."}, {"for": ["NEtMe"], "about": "Plane-wave PAW DFT on slabs in the DFT code, with no zero-point terms. A learned potential proposed the structures, r²SCAN+rVV10 converged them, and any other method is a single point on those. This sort of step missed our check against measurements. Against 4 measured apparent activation energies, of silanes with silica's OH and of water with Al–CH₃, with zero-point terms added, r²SCAN+rVV10 was off by 0.27 eV on average (31% of their mean size), and too low in 2. On the same structures the error was 0.26 eV (30%) in HSE06-D3(BJ), 0.28 eV (33%) in rev-vdW-DF2, 0.48 eV (56%) in RPBE. Of 5 differences over 0.3 eV between those cases, r²SCAN+rVV10 had the right sign in 3, and was off by 0.45 eV (55%) on average. One reference was measured in supercritical CO₂, and one is our slope through two measured rates. No barrier of a metal precursor, or on a nitride, was checked. As a rough test of energies, one molecule's ligand exchanges in r²SCAN+rVV10 released this share of a whole cycle's measured heat, which includes the film's condensation: 72% for Al₂O₃. RPBE has no dispersion term, so can put a state that dispersion binds, as it does a large adsorbed molecule, far too high. The methods' agreement is therefore also counted without it. A value “on a cluster” is a hybrid's on the slab, corrected to the named method on a cluster that is cut from it, and so isn't independent of that hybrid's."}], "members": [{"member": "Cl", "r²SCAN+rVV10": -0.47, "HSE06-D3(BJ)": -0.61, "rev-vdW-DF2": -0.42, "RPBE": 0.18, "ωB97M-V": -0.59}, {"member": "NEtMe", "note": "Its own record lists a doubt.", "r²SCAN+rVV10": -1.75, "HSE06-D3(BJ)": -1.88, "rev-vdW-DF2": -1.67, "RPBE": -0.81}], "agreement": {"margin": 0.03, "all methods but RPBE": {"on_each_member's_sign": {"agree": 2, "disagree": 0}, "on_each_pair's_order": {"agree": 1, "disagree": 0}}, "all methods": {"on_each_member's_sign": {"agree": 1, "disagree": 1}, "on_each_pair's_order": {"agree": 1, "disagree": 0}}, "HSE06-D3(BJ) against r²SCAN+rVV10": {"on_each_member's_sign": {"agree": 2, "disagree": 0}, "on_each_pair's_order": {"agree": 1, "disagree": 0}, "mean_difference": -0.135, "mean_absolute_difference_as_percent_of_the_mean_size": 12.2, "mean_absolute_difference_in_changes_between_members_as_percent_of_their_mean_size": 0.8}, "rev-vdW-DF2 against r²SCAN+rVV10": {"on_each_member's_sign": {"agree": 2, "disagree": 0}, "on_each_pair's_order": {"agree": 1, "disagree": 0}, "mean_difference": 0.065, "mean_absolute_difference_as_percent_of_the_mean_size": 5.9, "mean_absolute_difference_in_changes_between_members_as_percent_of_their_mean_size": 2.3}, "RPBE against r²SCAN+rVV10": {"on_each_member's_sign": {"agree": 1, "disagree": 1}, "on_each_pair's_order": {"agree": 1, "disagree": 0}, "mean_difference": 0.795, "mean_absolute_difference_as_percent_of_the_mean_size": 71.6, "mean_absolute_difference_in_changes_between_members_as_percent_of_their_mean_size": 22.7}}}]}